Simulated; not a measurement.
{"formula": "Ni2GeS3", "space_group": "Cc", "property": "orbital make-up of the electronic states", "method": {"name": "r²SCAN, with Löwdin's projections of the states", "program": "our DFT code", "known_error": "In our tests on 61 crystals, our DFT code and VASP agreed within 0.05 eV on a centre and 1 point on a share nine times in ten, but another choice of orbitals often changes a share by 10 to 60% of itself, and typically moves a centre by 0.1 eV, or by 0.3 for an early metal's d and 0.7 for a metal's p."}, "notes": ["Our DFT code projects the states on free atoms' orbitals, made orthogonal by Löwdin's method, and our own script averages over energy, so counts and shares are approximate.", "A shell's centre is the mean energy of the middle 80% of its filled states, over all its element's atoms, and its marks are the means around their 10% and 90% points. Its count includes its share of the bonds, so a formally empty shell has one too.", "Energies are from the Fermi level, and states are counted down to −12 eV, or −17 for Ge 4s, Ge 4p and S 3p. A shell may have gaps between its marks, so its centre is a mean and needn't be a level. Weight in a distant band can pull a mark far out, and the centre too.", "Densities of states are of both spins, and are converged to about 5%, except beside narrow peaks and in dips. Those at the Fermi level are averaged over about 0.1 eV, so beside a steep edge they take in its tail.", "The rest of the states lies in shells that aren't named, such as most elements' outer s, or in no orbital, as between the atoms. Most metals' empty p shells aren't projected on, so their neighbours' counts and shares take in part of that weight.", "The remaining notes are on the crystal's structure and ground state.", "Without a U, r²SCAN can turn an insulating sulfide or selenide with moments into a metal, as r²SCAN did GaV₄S₈ in our tests, though most such metals had no gap in HSE06 either."], "caution": "The crystal's structure or ground state is in some doubt; see the notes after the results.", "structure": {"cell": {"a": 6.33, "b": 10.995, "c": 6.239, "beta": 109.24}, "sites": [["Ni", "4a", 0, 0.0851, 0], ["Ni", "4a", 0.0047, 0.2492, 0.5063], ["Ge", "4a", 0.018, 0.4103, 0.0218], ["S", "4a", 0.3689, 0.0894, 0.1226], ["S", "4a", 0.372, 0.2587, 0.6351], ["S", "4a", 0.3992, 0.4187, 0.1313]], "relaxed_in": "r²SCAN", "starting_structure": "a calculated one from the Alexandria database"}, "values": {"filled_shells": {"Ni 3d": {"electrons_per_atom": 8.8, "centre_eV": -1.83, "lower_mark_eV": -4.5, "upper_mark_eV": -0.5}, "Ge 4s": {"electrons_per_atom": 1.4, "centre_eV": -9.79, "lower_mark_eV": -15.8, "upper_mark_eV": -2.1}, "Ge 4p": {"electrons_per_atom": 2.2, "centre_eV": null, "lower_mark_eV": null, "upper_mark_eV": -1.4}, "S 3p": {"electrons_per_atom": 4.6, "centre_eV": -5.17, "lower_mark_eV": -7.5, "upper_mark_eV": -2.2}}, "states_at_the_fermi_level_per_eV_per_atom": 0.62, "mean_states_per_eV_per_atom_in_ranges_from_the_fermi_level": {"−1.5 to 0 eV": 0.94, "−0.3 to 0 eV": 0.73, "0 to 0.3 eV": 0.5, "0 to 1.5 eV": 0.4}, "shares_at_the_fermi_level_percent": {"Ni 3d": 63, "S 3p": 26, "Ge 4p": 3, "Ge 4s": 1, "the rest": 6}, "states_at_the_fermi_level_per_eV_per_atom_of_its_element": {"Ni 3d": 1.17, "Ge 4s": 0.042, "Ge 4p": 0.11, "S 3p": 0.32}}, "ground_state": {"method": "r²SCAN", "program": "our DFT code", "energy_above_hull_meV_per_atom": 106, "magnetic_order": "antiferromagnetic", "kind_of_order_is_decided_in_this_method": false}, "notes_on_the_results": {"notes": ["Part of Ge 4p lies far down, among the s bands, which pull its lower mark down to −14.9 eV, and can pull its centre too, which comes out at −6.87 eV, so neither is given as a value.", "Within 1.5 eV of the Fermi level the density of states, per eV and atom and averaged over about 0.1 eV, is highest (1.50) at the lower end of that range. Within 1.5 eV of the Fermi level it is lowest (0.16) at +0.85 eV.", "The remaining notes are on the crystal's structure and ground state.", "The magnetic order is undecided, since the lowest states are too close to rank with confidence. DFT often gives a metal weak moments that the real one lacks, so this one's may not be real."]}, "run_times": {"this_property": ["Our DFT code, r²SCAN single point with density of states (24 atoms, 144 k-points, 726-point k-mesh for the density of states, spin-polarised): 14 min on 16 vCPUs (AMD EPYC)."]}}